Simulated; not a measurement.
{"title": "A matched pair for the selective deposition of Mo: MoCl₅, with Si(nBu)(OH)₃ as the inhibitor, on TiN(100) and on Al₂O₃", "precursor": "MoCl₅ [molybdenum pentachloride]", "inhibitor": "Si(nBu)(OH)₃ [butyltrihydroxysilane]", "co-reactant": "H₂ [hydrogen]", "series": ["Selective deposition: MoCl₅ [molybdenum pentachloride], after each inhibitor, on two surfaces. The first is bare TiN(100), and the second is amorphous Al₂O₃ with 7.2 OH per nm²"], "method": "Plane-wave PAW DFT, on periodic slabs. Learned potentials quenched any glass and proposed the poses and paths, and r²SCAN+rVV10 refined the lowest, so it gives the structures, bond lengths and charges. The other functionals' energies are single points on those structures, with hybrids only where the slab has a gap. A lower pose or path may exist, and only a few sorts of first reaction were searched. On a layer those were up to three sorts at what is left of the surface, and one attack on the inhibitor.", "known_errors": "Such calculations failed our test of whether they predict a measured selectivity. A kinetic rule, which we fixed beforehand, turned their energies into a call of growth on one surface, on the other, or with no selectivity. It was right for 22 of 50 published cases (44%), where always saying “no selectivity” is right for 25. Of the 25 selective cases it got 6 and had 3 backwards, and it called 9 of the other 25 selective. Where all the functionals agreed it was right for 19 of 38. On 24 further cases it got 11, as does that same guess. This tests the slabs, the energies and that rule together, and says nothing of any one energy's accuracy. The simpler comparisons of rates that are given here weren't tested themselves, and neither they nor the methods' agreement should be read as a forecast of whether or where a film grows. Each surface is one small, ideal patch, which is taken to stay as it is. A rate is that of the most reactive site that was found, however scarce, so a face with few such sites can seem as reactive as one with many. Steps, grain boundaries, dirt, later reactions, the precursor's decomposition in the gas and the growth of nuclei are left out, so a ratio of first steps' rates isn't a film's selectivity. This method's transition states missed our check against measurements: r²SCAN+rVV10 put 18 of 19, mostly of small molecules on silicon and metals, lower against the gas than experiments do, and was off by 0.38 eV on average (76% of their mean size, or 3.7 decades in a rate at 250 °C), and rev-vdW-DF2 by 0.30 eV (59%). A second check judged r²SCAN+rVV10's mean errors by pass marks that we fixed beforehand. Its measurements are mostly of small molecules, and its desorptions mostly of weakly bound ones, near 200 K. The 55 free-energy barriers to desorption from metals were 22% off, mostly too high, which passes, but is no better than guessing one value for all (rev-vdW-DF2 was 30% off, mostly too low, and misses). Without Au and Ag r²SCAN+rVV10's error is 32%, which would miss. The 31 on bare oxides and graphite were 18% off, which passes (rev-vdW-DF2 was 29% off, and misses). The 20 prefactors of desorption were 1.5 decades off, mostly too high, which only just passes, but is no better than guessing one value for all. The 16 free-energy barriers to a first reaction on metals were 26% off, mostly too low, which misses (rev-vdW-DF2 was 26% off, mostly too low, and misses). The 14 free-energy barriers to a layer's decomposition on metals were 51% off, mostly too high, which misses, and is no better than guessing one value for all (rev-vdW-DF2 was 50% off, and misses). The worst was four times too high, in a perfect layer that left its fragments no free site, and 3 more layers gave no value. The 10 chances that a precursor reacts at a collision were 4.2 decades off, too high in 8, which misses, and is no better than guessing one value for all (rev-vdW-DF2 was 4.0 decades off, too high in 8, and misses). About half of those references are our estimates from the dose that saturates a face, whereas the calculation is for its best site. The 12 chances that H₂ or CH₄ reacts at a collision with a metal were 1.6 decades off, too high in 12, which passes (rev-vdW-DF2 was 1.0 decades off, too high in 10, and passes). The 43 full layers' densities were 27% off, which misses. On metals the outcome was right for 42 of 43 molecules that react on heating, and 18 of 27 that leave whole, which misses. Another 5 of its slowest cases hadn't ended. No rate was checked for a precursor of Mo, Ru or Hf, on a native oxide, or for any precursor on a layer. The Al₂O₃ slab isn't in its lowest form. The values here count from the slab as it was prepared, unless they say otherwise.", "definitions": "Energies are electronic ones, in eV, with no zero-point term. A binding energy, a top and a reaction energy count from the surface and the molecule apart, and are negative where they lie lower. A reaction's top is its highest saddle, or what stands in for one, and its products may lie higher still. Its barrier is that top above the whole molecule's bound state, as it's given. No barrier was searched between that state and the gas or a path's start, so the desorption barrier is taken as the binding's size. A reaction's values are those of the site where its path was followed, and its product may lie lower at another. A table of the fastest reaction's rates takes each method's own fastest at each temperature. But on a layer each reaction's way in from the gas was followed too, and gives the top where it's the harder step. A layer's loss counts from the intact layer, with any co-reactant apart. It's that of one of the better-held molecules, so a weaker one may go sooner, and the last ones later. A method that has no value for it is given r²SCAN+rVV10's in the fates. Those and the uptakes are a freshly dosed layer's, before any co-reactant. A star marks what is bound to the surface, and ·H a molecule or ligand that has taken up a hydrogen.", "rates": {"about": "Rates are by transition-state theory, from each named method's energies on r²SCAN+rVV10's structures, with a value for each temperature. The spread is the range of the methods' logarithms. rev-vdW-DF2 and optB88-vdW are close kin, so their agreement shows little. Gases are ideal, with their translation, rigid rotation, symmetry number and spin. Calculated vibrations are r²SCAN+rVV10's harmonic ones, of the whole molecule and of the surface's light atoms that it engages. A small imaginary one counts as real, and any under 50 cm⁻¹ is raised to that. Vibrations from the clean face are r²SCAN+rVV10's harmonic ones for the same sort of state without the inhibitor, so they leave out any entropy that crowding takes. Estimated vibrations come from a rule of ours, which turns a gas's rigid motions into soft vibrations and is fitted to calculated ones, so their prefactors are only typical ones. On 919 calculated states, most of them outside that fit, it misses the free energy's thermal part by 12% on average (about 13-fold in a rate at 280 °C), and by far more with bulky ligands, so it's shifted to match a like calculated state where there is one. Every site is taken to cover 0.2 nm², to match the calculated one, to ignore its neighbours and to trap each molecule that strikes it while it's empty. Desorption follows from that by detailed balance. “At once” marks a constant over kT/h, about 10¹³ s⁻¹, where this theory fails and no spread is given. A reaction's rate is how fast an unreacted site is converted for good, if that were its only reaction. A product can fall back until its by-product leaves, or until a further step uses it up, which is assumed to take a second. Only the time that a site spends unreacted is counted, so a rate can exceed that step's. A layer's group that leaves as a molecule counts as lost only once it's in the gas. An H atom that splits off an arriving molecule on a metal is assumed not to return. The rate includes the wait for a molecule, so it can't exceed the collisions, and methods that all reach that limit may still differ on the barrier. Tunnelling, other conformers and a weakly bound molecule's free gliding are left out, so the spread isn't the whole error. These are single steps on an ideal face, and not rates of growth.", "celsius": [250, 400, 550], "pressures_Pa": {"precursor": 10, "inhibitor": 100, "co-reactant": 100}}, "surfaces": {"TiN(100)": {"is": "bare TiN(100)", "work_function_eV": {"r²SCAN+rVV10": 2.79}}, "Al₂O₃": {"is": "amorphous Al₂O₃ with 7.2 OH per nm²", "note": "This is one patch of 1.1 nm² of one glass, whose sites differ from each other and from other patches'.", "its_form_here": "These are the values of another form of the surface, 0.15 eV below the prepared one in r²SCAN+rVV10, to which it relaxed once a molecule was taken off.", "slab's_band_edges_from_the_vacuum_eV": {"r²SCAN+rVV10": {"highest_filled": -6.02, "lowest_empty": -1.62}, "HSE06-D3(BJ)": {"highest_filled": -6.81, "lowest_empty": -1.44}}}}, "precursor_on_the_clean_surfaces": {"TiN(100)": {"cell": "1.16 nm², 104 atoms before the gas, 3×3 k-points and 510 eV", "whole_molecule": {"held_by": "4 bonds between its Cl and the face's Ti and 1 bond between its Mo and the face's N", "shortest_distances_Å": {"its Cl to the face's Ti": 2.42, "its Mo to the face's N": 2.23}, "its_most_stretched_bond": "Mo–Cl, by 10%", "bader_charge_of_the_bound_molecule_e": -1.43, "binding_energy_eV": {"r²SCAN+rVV10": -6.57, "rev-vdW-DF2": -5.69, "optB88-vdW": -5.89, "spread": "0.88 eV (13%)"}, "vibrations": "calculated", "desorption": {"log10_prefactor_per_second_at_400_C": 18.9, "log10_rate_constant_per_second": {"r²SCAN+rVV10": [-43.1, -29.3, -20.5], "rev-vdW-DF2": [-34.6, -22.7, -15.1], "optB88-vdW": [-36.6, -24.2, -16.4], "spread": [8.5, 6.6, 5.4]}}}, "fastest_reaction_by_r²SCAN+rVV10_at_400_C": {"equation": "MoCl₅ → MoCl₄* + Cl*", "doubts": ["Some of these results are doubtful; see the notes after them."], "sort": "scission of its Mo–Cl bond", "lengths_at_its_top_Å": {"Mo–Cl, parting": 3.46}, "bader_charge_of_the_gas's_atoms_at_its_end_e": -1.78, "reaction_energy_eV": {"r²SCAN+rVV10": -6.79, "rev-vdW-DF2": -5.97, "optB88-vdW": -6.19, "spread": "0.82 eV (12%)"}, "vibrations": "calculated", "log10_prefactor_per_second_at_400_C": 12.8, "notes_on_the_results": {"doubts": ["By r²SCAN+rVV10 at 400 °C its product mostly falls back, so its rate rests on the assumed further step, and would be higher if that is quicker."]}}}}, "inhibitor_on_the_clean_surfaces": {"TiN(100)": {"cell": "1.16 nm², 104 atoms before the gas, 3×3 k-points and 540 eV", "whole_molecule": {"held_by": "1 bond between its Si and the face's N and 3 bonds between its O and the face's Ti", "shortest_distances_Å": {"its Si to the face's N": 1.77, "its O to the face's Ti": 2.15}, "its_most_stretched_bond": "Si–O, by 12%", "bader_charge_of_the_bound_molecule_e": 0.0, "binding_energy_eV": {"r²SCAN+rVV10": -2.17, "rev-vdW-DF2": -1.76, "optB88-vdW": -1.92, "spread": "0.41 eV (19%)"}, "vibrations": "calculated", "desorption": {"log10_prefactor_per_second_at_400_C": 21.3, "log10_rate_constant_per_second": {"r²SCAN+rVV10": [1.6, 6.0, 8.8], "rev-vdW-DF2": [5.5, 9.1, 11.3], "optB88-vdW": [4.1, 7.9, 10.3], "spread": [3.9, 3.1, 2.5]}}}, "fastest_reaction_by_r²SCAN+rVV10_at_400_C": {"equation": "Si(nBu)(OH)₃ → C₄H₁₁O₃Si* + H*, by O–H scission, with the H going to the face's N", "doubts": ["Some of these results are doubtful; see the notes after them."], "sort": "scission of its O–H bond at the face's N", "lengths_at_its_top_Å": {"O–H, parting": 1.16, "H–N, forming": 1.37}, "bader_charge_of_the_gas's_atoms_at_its_end_e": -0.38, "reaction_energy_eV": {"r²SCAN+rVV10": -2.06, "rev-vdW-DF2": -1.69, "optB88-vdW": -1.92, "spread": "0.37 eV (18%)"}, "vibrations": "calculated", "log10_prefactor_per_second_at_400_C": 14.4, "notes_on_the_results": {"doubts": ["By r²SCAN+rVV10 at 400 °C its H could return within a second, so its rate holds only if that H is carried off."]}}, "other_reactions": [{"equation": "Si(nBu)(OH)₃ → Si(nBu)(OH)₂* + OH*", "r²SCAN+rVV10": {"reaction_energy_eV": -1.64}, "notes_on_the_results": {"doubts": ["At 400 °C its product mostly falls back."]}}]}, "Al₂O₃": {"cell": "1.11 nm², 111 atoms before the gas, 1×1 k-points and 540 eV", "whole_molecule": {"held_by": "1 bond between its O and the face's Al, 3 hydrogen bonds between its H and the face's O and 1 hydrogen bond between its O and the face's H", "shortest_distances_Å": {"its O to the face's Al": 1.97, "its H to the face's O": 1.73, "its O to the face's H": 1.74}, "its_most_stretched_bond": "Si–O, by 5%", "bader_charge_of_the_bound_molecule_e": -0.04, "binding_energy_eV": {"r²SCAN+rVV10": -2.05, "rev-vdW-DF2": -1.86, "optB88-vdW": -2.11, "HSE06-D3(BJ)": -2.05, "ωB97M-V": -2.02, "spread": "0.25 eV (12%)"}, "vibrations": "calculated", "desorption": {"log10_prefactor_per_second_at_400_C": 21.0, "log10_rate_constant_per_second": {"r²SCAN+rVV10": [2.3, 6.5, 9.1], "rev-vdW-DF2": [4.1, 7.9, 10.3], "optB88-vdW": [1.8, 6.1, 8.8], "HSE06-D3(BJ)": [2.3, 6.5, 9.1], "ωB97M-V": [6.7, 9.3]}}}, "fastest_reaction_by_r²SCAN+rVV10_at_400_C": {"equation": "OH* + Si(nBu)(OH)₃ → C₄H₁₁O₃Si* + H₂O", "sort": "condensation of its O–H with the face's O–H group", "lengths_at_its_top_Å": {"O–H, parting": 1.23, "H–O, forming": 1.19, "Al–O, forming": 2.1}, "desorption_barrier_of_the_by_product_eV": {"r²SCAN+rVV10": 1.01, "rev-vdW-DF2": 0.87, "optB88-vdW": 0.87, "HSE06-D3(BJ)": 0.9, "ωB97M-V": 0.86, "spread": "0.15 eV (15%)"}, "vibrations": "calculated", "log10_prefactor_per_second_at_400_C": 10.0}, "other_reactions": [{"equation": "Si(nBu)(OH)₃ → C₄H₁₁O₃Si* + H*, by O–H scission", "doubts": ["Some of these results are doubtful; see the notes after them."], "r²SCAN+rVV10": {"reaction_energy_eV": -1.57}, "notes_on_the_results": {"doubts": ["At 400 °C its product mostly falls back.", "On its path the molecule comes near its periodic image, so the values include that contact."]}}, {"equation": "O–H* + Si(nBu)(OH)₃ → O–Si(nBu)(OH)₂* + H₂O", "doubts": ["Some of these results are doubtful; see the notes after them."], "notes_on_the_results": {"doubts": ["One of its bonds parts where no saddle was located, so its saddle is that of another stage.", "Its top is that of an earlier step, on the one way that DFT traced back from its path's start, and another way might be lower."]}}]}}, "inhibitor_layers": {"TiN(100)": {"form": "a layer of SiC₄H₁₁O₃ from Si(nBu)(OH)₃, held by O–Ti bonds (Si(nBu)(OH)₃ → SiC₄H₁₁O₃* + ½ H₂)", "doubts": ["Some of these results are doubtful; see the notes after them."], "molecules_in_the_cell": 10, "molecules_per_nm2": 5.6, "height_Å": 8.9, "bonds_to_the_face": {"O–Ti": {"for_each_molecule": 2.0, "mean_Å": 2.04}}, "share_of_the_face_hidden_from_above": 1.0, "widest_opening_from_above_Å": 0.0, "widest_opening_with_one_missing_Å": 1.0, "energy_of_adding_the_first_eV": {"r²SCAN+rVV10": -2.64, "rev-vdW-DF2": -2.26, "optB88-vdW": -2.54, "spread": "0.38 eV (14%)"}, "loss_by_heat": {"equation": "2 SiC₄H₁₁O₃* → SiC₄H₁₂O₃* + C₄H₁₀ + SiO₃*", "doubts": ["Some of these results are doubtful; see the notes after them."], "reaction_energy_eV": {"r²SCAN+rVV10": 1.38, "rev-vdW-DF2": 1.27, "optB88-vdW": 1.21, "spread": "0.17 eV (12%)"}, "vibrations": "calculated and estimated", "notes_on_the_results": {"doubts": ["By r²SCAN+rVV10 at 400 °C its product mostly falls back, so its rate of crossing is an upper limit on its decomposing by this path.", "Bonds other than its own changed too, and the energies include that.", "In 2 SiC₄H₁₁O₃* → SiC₄H₁₂O₃* + C₄H₁₀ + SiO₃* nothing was followed to the gas. Its products lie where the path ended, which may be far above their lowest places. So the molecule may decompose nearly as fast as it crosses that top."]}}, "loss_by_H₂": {"equation": "C₄H₁₁O₃Si* + H₂ → Si(nBu)(OH)₃ + H*", "doubts": ["Some of these results are doubtful; see the notes after them."], "reaction_energy_with_the_by_product_in_the_gas_eV": {"r²SCAN+rVV10": 3.18, "rev-vdW-DF2": 2.7, "optB88-vdW": 3.02, "spread": "0.48 eV (15%)"}, "vibrations": "calculated", "log10_rate_per_molecule_per_second": {"r²SCAN+rVV10": [-24.0, -17.7, -13.7], "rev-vdW-DF2": [-24.0, -17.7, -13.7], "optB88-vdW": [-24.4, -18.0, -13.9], "spread": [0.4, 0.3, 0.2]}, "notes_on_the_results": {"doubts": ["A stretch of its way has no located saddle, and a higher one may lie there."]}}, "notes_on_the_results": {"doubts": ["The program warned of the cell with 6 molecules (density in vacuum).", "The program warned of the cell with 7 molecules (density in vacuum).", "The program warned of the cell with 8 molecules (density in vacuum).", "The program warned of the cell with 9 molecules (density in vacuum).", "The program warned of the cell with 10 molecules (density in vacuum).", "The program warned of the layer with a hole (density in vacuum)."]}}, "Al₂O₃": {"form": "a layer of SiC₄H₁₁O₂ from Si(nBu)(OH)₃, held by Si–O and O–Al bonds, in place of some of the face's H (Si(nBu)(OH)₃ + H* → SiC₄H₁₁O₂* + H₂O)", "doubts": ["Some of these results are doubtful; see the notes after them."], "molecules_in_the_cell": 4, "molecules_per_nm2": 3.6, "height_Å": 5.8, "bonds_to_the_face": {"Si–O": {"for_each_molecule": 1.2, "mean_Å": 1.7}, "O–Al": {"for_each_molecule": 0.2, "mean_Å": 2.0}}, "hydrogen_bonds": {"the face's O–H to its O": {"for_each_molecule": 0.5, "mean_Å": 1.76}, "its O–H to the face's O": {"for_each_molecule": 0.5, "mean_Å": 2.1}}, "share_of_the_face_hidden_from_above": 0.94, "widest_opening_from_above_Å": 1.1, "widest_opening_with_one_missing_Å": 2.8, "face's_protons_left_in_the_cell": {"O–H": 4}, "energy_of_adding_the_first_eV": {"r²SCAN+rVV10": -1.3, "rev-vdW-DF2": -1.08, "optB88-vdW": -1.26, "HSE06-D3(BJ)": -1.36, "ωB97M-V": -1.38, "spread": "0.30 eV (23%)"}, "loss_by_heat": {"equation": "C₄H₁₁O₃Si* + H* → Si(nBu)(OH)₃", "note": "In r²SCAN+rVV10 its top is crossed far faster than this, and the rate is set by the escape of what leaves.", "reaction_energy_with_the_by_product_adsorbed_eV": {"r²SCAN+rVV10": 1.17, "rev-vdW-DF2": 1.12, "optB88-vdW": 1.13, "HSE06-D3(BJ)": 1.19, "ωB97M-V": 1.12, "spread": "0.07 eV (6%)"}, "reaction_energy_with_the_by_product_in_the_gas_eV": {"r²SCAN+rVV10": 3.26, "rev-vdW-DF2": 3.09, "optB88-vdW": 3.45, "HSE06-D3(BJ)": 3.26, "ωB97M-V": 3.27, "spread": "0.36 eV (11%)"}, "vibrations": "calculated and estimated"}, "loss_by_H₂": {"equation": "C₄H₁₁O₂Si* + H₂ → C₄H₁₂O₂Si + H*", "reaction_energy_with_the_by_product_in_the_gas_eV": {"r²SCAN+rVV10": 2.96, "rev-vdW-DF2": 2.77, "optB88-vdW": 3.1, "HSE06-D3(BJ)": 2.92, "ωB97M-V": 2.95, "spread": "0.33 eV (11%)"}, "vibrations": "calculated and estimated", "log10_rate_per_molecule_per_second": {"r²SCAN+rVV10": [-18.6, -13.0, -9.9], "rev-vdW-DF2": [-17.5, -12.8, -9.8], "optB88-vdW": [-20.0, -13.6, -10.3], "HSE06-D3(BJ)": [-18.3, -12.8, -9.8], "ωB97M-V": [-19.0, -13.8, -10.6], "spread": [2.5, 1.0, 0.8]}}, "notes_on_the_results": {"doubts": ["Its first molecule's energy is -1.30 eV in r²SCAN+rVV10, where the separate calculation of its reactions on the clean face gave -0.79, at another site or in another pose or cell."]}}}, "precursor_on_a_full_layer": {"TiN(100)": {"note": "These take the layer as given, though r²SCAN+rVV10 doesn't show it to stay at 400 or 550 °C.", "cell": "1.78 nm², with 350 atoms in the slab and its layer, 2×2 k-points and a cutoff of 540 eV", "doubts": ["Some of these results are doubtful; see the notes after them."], "whole_molecule": {"held_by": "the charge that it has traded with the surface, with no bond or hydrogen bond, going by distances", "shortest_distances_Å": {"its Mo to an inhibitor's H": 2.98}, "height_of_its_Mo_above_the_undisturbed_layer's_highest_heavy_atom_Å": 3.2, "bader_charge_of_the_bound_molecule_e": -0.49, "binding_energy_eV": {"r²SCAN+rVV10": -0.95, "rev-vdW-DF2": -0.74, "optB88-vdW": -0.95, "spread": "0.21 eV (22%)"}, "vibrations": "estimated", "desorption": {"log10_prefactor_per_second_at_400_C": 16.8, "log10_rate_constant_per_second": {"r²SCAN+rVV10": [9.1, 10.8, 11.9], "rev-vdW-DF2": [11.1, 12.4, 13.2], "optB88-vdW": [9.1, 10.9, 11.9], "spread": [2.0, 1.6, 1.3]}}}, "notes_on_the_results": {"doubts": ["The bound precursor is partly or wholly an ion, with no bond to the face or the layer. Such ions repel, so this binding holds only for about one to a cell, and doesn't show that they would fill the sites. No hybrid checked that transfer of charge, which semilocal functionals tend to overstate."]}}, "Al₂O₃": {"cell": "1.11 nm², with 179 atoms in the slab and its layer, 1×1 k-points and a cutoff of 540 eV", "whole_molecule": {"held_by": "no bond or hydrogen bond, going by distances", "shortest_distances_Å": {"its Cl to an inhibitor's H": 2.63}, "height_of_its_Mo_above_the_undisturbed_layer's_highest_heavy_atom_Å": -0.4, "bader_charge_of_the_bound_molecule_e": -0.02, "binding_energy_eV": {"r²SCAN+rVV10": -0.65, "rev-vdW-DF2": -0.57, "optB88-vdW": -0.85, "HSE06-D3(BJ)": -0.78, "spread": "0.28 eV (43%)"}, "vibrations": "estimated", "desorption": {"log10_prefactor_per_second_at_400_C": 16.5, "log10_rate_constant_per_second": {"r²SCAN+rVV10": [11.6, 12.8, "at once"], "rev-vdW-DF2": [12.5, "at once", "at once"], "optB88-vdW": [9.7, 11.2, 12.2], "HSE06-D3(BJ)": [10.4, 11.8, 12.7], "spread": [2.8, null, null]}}}, "fastest_reaction_by_r²SCAN+rVV10_at_400_C": {"equation": "O–H* + MoCl₅ → O–MoCl₄* + HCl", "doubts": ["Some of these results are doubtful; see the notes after them."], "sort": "exchange of its Cl with the face's O–H", "lengths_at_its_top_Å": {"O–H, parting": 1.11, "H–Cl, forming": 1.66, "Mo–O, forming": 1.79}, "reaction_energy_with_the_by_product_in_the_gas_eV": {"r²SCAN+rVV10": -0.67, "rev-vdW-DF2": -0.43, "optB88-vdW": -0.71, "HSE06-D3(BJ)": -0.97, "spread": "0.54 eV (81%)"}, "vibrations": "calculated and from the clean face and estimated", "log10_prefactor_per_second_at_400_C": 13.1, "notes_on_the_results": {"doubts": ["Its saddle wasn't followed down to the reactants and the products.", "Its product has a MoOCl₄ with no bond to the face or the layer. Whether that would stay wasn't calculated.", "In the learned potential its products didn't keep the equation's bonds while they lay together on the surface, so only their energy apart is given.", "The search drew one of the face's own O atoms 3.6 Å up, and the energies include that. No barrier to that was calculated.", "Other bonds changed too, or an inhibitor was pushed up, and the energies include that."]}}, "other_reactions": [{"equation": "MoCl₅ → MoCl₄* + Cl*", "doubts": ["Some of these results are doubtful; see the notes after them."], "notes_on_the_results": {"doubts": ["At 400 °C its product mostly falls back.", "Its saddle wasn't followed down to the reactants and the products.", "Other bonds changed too, or an inhibitor was pushed up, and the energies include that."]}}, {"equation": "[C₄H₁₀O₂Si]H* + MoCl₅ → [C₄H₁₀O₂Si]MoCl₄* + HCl, where the inhibitor's group is in square brackets", "doubts": ["Some of these results are doubtful; see the notes after them."], "r²SCAN+rVV10": {"reaction_energy_with_the_by_product_in_the_gas_eV": -0.86}, "notes_on_the_results": {"doubts": ["Its saddle wasn't followed down to the reactants and the products.", "Other bonds changed too, or an inhibitor was pushed up, and the energies include that."]}}]}}, "precursor_on_a_layer_with_one_molecule_missing": {"TiN(100)": {"note": "These take the layer as given, though r²SCAN+rVV10 doesn't show it to stay at 400 or 550 °C.", "cell": "1.78 nm², with 331 atoms in the slab and its layer, 2×2 k-points and a cutoff of 540 eV", "doubts": ["Some of these results are doubtful; see the notes after them."], "whole_molecule": {"held_by": "the charge that it has traded with the surface, with no bond or hydrogen bond, going by distances", "shortest_distances_Å": {"its Cl to an inhibitor's H": 2.67}, "height_of_its_Mo_above_the_undisturbed_layer's_highest_heavy_atom_Å": 1.4, "bader_charge_of_the_bound_molecule_e": -0.66, "binding_energy_eV": {"r²SCAN+rVV10": -1.57, "rev-vdW-DF2": -1.21, "optB88-vdW": -1.52, "spread": "0.36 eV (23%)"}, "vibrations": "estimated", "desorption": {"log10_prefactor_per_second_at_400_C": 16.8, "log10_rate_constant_per_second": {"r²SCAN+rVV10": [3.1, 6.2, 8.1], "rev-vdW-DF2": [6.6, 8.9, 10.3], "optB88-vdW": [3.6, 6.6, 8.4], "spread": [2.7, 2.2]}}}, "fastest_reaction_by_r²SCAN+rVV10_at_400_C": {"equation": "MoCl₅ → MoCl₄* + Cl*", "doubts": ["Some of these results are doubtful; see the notes after them."], "sort": "scission of its Mo–Cl bond", "lengths_at_its_top_Å": {"Mo–Cl, parting": 3.24}, "vibrations": "from the clean face and estimated", "log10_prefactor_per_second_at_400_C": 10.8, "notes_on_the_results": {"doubts": ["By r²SCAN+rVV10 at 400 °C its product mostly falls back, so its rate rests on the assumed further step, and would be higher if that is quicker.", "Its saddle wasn't followed down to the reactants and the products.", "Its product is a neutral MoCl₄ with no bond to the face or the layer, which could desorb. That wasn't calculated, so its rate isn't that of anything's staying, and leaves out any escape before that product falls back."]}}, "other_reactions": [{"equation": "[C₄H₁₀O₃Si]H* + MoCl₅ → [C₄H₁₀O₃Si]MoCl₄* + HCl, where the inhibitor's group is in square brackets", "r²SCAN+rVV10": {"reaction_energy_with_the_by_product_in_the_gas_eV": -0.36}}], "notes_on_the_results": {"doubts": ["The bound precursor is partly or wholly an ion, with no bond to the face or the layer. Such ions repel, so this binding holds only for about one to a cell, and doesn't show that they would fill the sites. No hybrid checked that transfer of charge, which semilocal functionals tend to overstate."]}}, "Al₂O₃": {"cell": "1.11 nm², with 162 atoms in the slab and its layer, 1×1 k-points and a cutoff of 540 eV", "doubts": ["Some of these results are doubtful; see the notes after them."], "whole_molecule": {"held_by": "bonding of its Mo to an inhibitor's O and hydrogen bonding of its Cl to an inhibitor's H", "shortest_distances_Å": {"its Cl to an inhibitor's H": 2.59, "its Mo to an inhibitor's O": 2.19}, "bader_charge_of_the_bound_molecule_e": -0.12, "binding_energy_eV": {"r²SCAN+rVV10": -1.39, "rev-vdW-DF2": -1.16, "optB88-vdW": -1.54, "HSE06-D3(BJ)": -1.49, "spread": "0.38 eV (27%)"}, "vibrations": "estimated", "desorption": {"log10_prefactor_per_second_at_400_C": 17.8, "log10_rate_constant_per_second": {"r²SCAN+rVV10": [4.3, 7.3, 9.2], "rev-vdW-DF2": [6.5, 9.0, 10.6], "optB88-vdW": [2.8, 6.2, 8.3], "HSE06-D3(BJ)": [3.3, 6.5, 8.6], "spread": [3.7, 2.8, 2.3]}}}, "other_reactions": [{"equation": "[C₄H₁₀O₂Si]H* + MoCl₅ → [C₄H₁₀O₂Si]MoCl₄* + HCl, where the inhibitor's group is in square brackets", "r²SCAN+rVV10": {"reaction_energy_with_the_by_product_in_the_gas_eV": -1.12}, "notes_on_the_results": {"doubts": ["Its own way in had a hump, which isn't counted, since in the learned potential another pose gets to the face more easily. No path between the two was searched.", "The search met a form of the layer that lies 0.23 eV below the one that it was given, and its energies count from that."]}}], "notes_on_the_results": {"doubts": ["The search met a form of the layer that lies 0.23 eV below the one that it was given, and its energies count from that.", "D3's coefficients for Mo switch near these structures, by a step of about 0.11 eV for each such atom, so HSE06-D3(BJ)'s values are less sure."]}}}, "comparison": {"about": "These are calculated steps on ideal slabs, and no forecast of whether or where a film grows, even where the methods agree. A rule that we built on such steps called 22 of 50 published cases of selective deposition rightly (44%), where always saying “no selectivity” gets 25. What follows comes from the same states as the rates above. The precursor's uptake is how often an empty site gains it for at least a second. Where the bound molecule stays that long, every collision is assumed to count, less any that a calculated saddle before that state turns back. Otherwise it's the collisions times the chance of its likeliest reaction that leaves its central atom there. It has a range where a product can fall back or carry that atom off, or where the whole molecule, if it ignored its neighbours, would fill most sites but leaves within a second, as the further step that uses that state up takes a second or no time. Where r²SCAN+rVV10 has a by-product leave within that second, its calculated exit is the further step, and gives no range. By our own criterion the inhibitor stays where a lone molecule takes the layer's form within 100 s at 100 Pa, and then can't return to the gas within a second. A form that loses an H to a metal, or an acidic one to a bare metallic nitride's N or a metal's adsorbed O (whose hop to the metal is assumed), stays instead unless it's over 0.2 eV uphill in free energy, with that H adsorbed or gone as H₂ at 0.1 Pa, and always where we lack the H's energy. The layer is then taken to be complete, unless heat removes one of its molecules, or takes one over the top of a scission on a metal (other than a β hydrogen's), within a second, which may only thin it, and the precursor then has no rate. Nor has it where a form that wouldn't last crosses such a top, or loses one of two fragments other than H, sooner than it returns to the gas. Otherwise, where no form stays the surface is taken to be clean, though a few molecules may still break there, and where only another form does, whose layer wasn't calculated, the precursor has no rate. A layer is full by our own cut-off on what a further molecule gains, and a missing molecule's site is as it was before the inhibitor came. Further bonds, cross-links and reactions of a molecule's leftover ligands are left out, and only a few sorts of loss were searched. A form that has given off a by-product is assumed not to return, though on a hydroxylated oxide it might, by taking a neighbouring OH's proton.", "the_inhibitor's_fate": {"TiN(100)": {"r²SCAN+rVV10": ["stays", "thins or decomposes", "thins or decomposes"], "rev-vdW-DF2": ["stays", "thins or decomposes", "thins or decomposes"], "optB88-vdW": ["stays", "thins or decomposes", "thins or decomposes"]}, "Al₂O₃": {"r²SCAN+rVV10": ["stays", "stays", "stays"], "rev-vdW-DF2": ["stays", "stays", "thins or decomposes"], "optB88-vdW": ["stays", "stays", "stays"], "HSE06-D3(BJ)": ["stays", "stays", "stays"], "ωB97M-V": ["stays", "stays", "stays"]}}, "log10_of_the_precursor's_uptake_on_TiN(100)_over_that_on_Al₂O₃": {"without the inhibitor": {"r²SCAN+rVV10": [0.0, 0.0, 0.0], "rev-vdW-DF2": [0.0, 0.0, 0.0], "optB88-vdW": [0.0, 0.0, 0.0], "spread": [0.0, 0.0, 0.0]}}, "at_400_C": {"the inhibitor": "By r²SCAN+rVV10, on TiN(100) the inhibitor thins or decomposes, and on Al₂O₃ it stays. On TiN(100) the layer's form lasts only if the H that it loses is carried off. On TiN(100) heat breaks up a better-held molecule of the layer in very roughly 10^-1 s (2 SiC₄H₁₁O₃* → SiC₄H₁₂O₃* + C₄H₁₀ + SiO₃*, +1.4 eV), though its fragments may rejoin. What that leaves can differ from the calculated gap. On Al₂O₃ each of its molecules keeps a reactive group on its Si, whose further reactions are left out.", "without the inhibitor": "By r²SCAN+rVV10, on TiN(100) the precursor binds by 6.6 eV and stays, and is assumed to be taken up at every collision, which is an upper limit, as any barrier on its way in is left out. On Al₂O₃ the precursor is taken up by reacting (O–H* + MoCl₅ → O–MoCl₄* + HCl), at about 10^4 s⁻¹. On Al₂O₃ part of that reaction's way has no calculated top, so the rate may be too high. Its calculated uptake is within tenfold on the two by all 3 methods. It's over 1 s⁻¹ on both by all 3 methods."}}, "run_times": {"about": "Measured hours of all the calculations that this pair draws on, most of which other records share. A card is a GPU.", "programs": ["dft", "dft", "PET-MAD-S 1.6.0", "simple-dftd3 1.7"], "r²SCAN+rVV10": {"core_hours": 2803.12}, "rev-vdW-DF2": {"core_hours": 217.97}, "optB88-vdW": {"core_hours": 272.77}, "HSE06-D3(BJ)": {"core_hours": 74.89, "card_hours": 0.09}, "ωB97M-V": {"core_hours": 111.2, "card_hours": 0.04}, "searches, and other runs": {"core_hours": 1765.99, "card_hours": 0.45}}}